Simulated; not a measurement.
{"formula": "CaMgSi2O6", "space_group": "C2/c", "property": "the elastic constants, and the bulk, shear and Young's moduli, in a hybrid", "method": {"name": "small strains in a hybrid, starting from the crystal as relaxed in PBE0", "program": "dft", "run_in": "PBE0", "as_run": ["The DFT code strained the relaxed crystal in PBE0. Its stresses are corrected for a coarse k-mesh by runs of r²SCAN."], "by_quantity": ["bulk modulus: PBE0, Hill's mean"], "in_general": "The crystal is strained slightly along each independent direction, in the hybrid that relaxed it and its own magnetic order. Each cell's atoms are relaxed on a coarse k-mesh, and r²SCAN's change of stress on a fine one corrects for that, except in a magnetic or correlated insulator, or where a strain nearly closes r²SCAN's gap. The moduli are Hill's means at 0 K. The DFT code relaxes the crystal and each strained cell's atoms, and gives the stresses. Our own scripts combine them and fit the constants."}, "notes": ["The DFT code strained the relaxed crystal in PBE0. Its stresses are corrected for a coarse k-mesh by runs of r²SCAN."], "structure": {"cell": {"a": 9.782, "b": 8.938, "c": 5.269, "beta": 106.26}, "sites": [["Ca", "4e", 0, 0.2012, 0.25], ["Mg", "4e", 0, 0.5921, 0.25], ["Si", "8f", 0.2136, 0.093, 0.7685], ["O", "8f", 0.1159, 0.4124, 0.1426], ["O", "8f", 0.1378, 0.2492, 0.6807], ["O", "8f", 0.1503, 0.016, 0.0006]], "relaxed_in": "PBE0", "starting_structure": "a measured one from the Crystallography Open Database"}, "values": {"bulk_modulus_in_GPa": 109, "shear_modulus_in_GPa": 70, "Young's_modulus_in_GPa": 172}, "notes_on_the_results": {"notes": ["Elastic constants in GPa (atoms relaxed under strains of about 1%, x along a and y in the plane of a and b): C₁₁ = 202, C₁₂ = 69.1, C₁₃ = 55.5, C₂₂ = 176, C₂₃ = 60.4, C₃₃ = 275, C₄₄ = 80.2, C₅₅ = 55.1, C₆₆ = 69.9, C₁₅ = 24.4, C₂₅ = 14.6, C₃₅ = 24.0, C₄₆ = 7.8.", "A polycrystal, by Hill's mean: bulk modulus 109 GPa, shear modulus 69.8 GPa, Young's modulus 172 GPa, Poisson's ratio 0.24.", "Held at the hybrid's lattice and not its own, and with its atoms relaxed, r²SCAN gives a bulk modulus of 111 GPa and a shear modulus of 72.0 GPa."]}, "run_times": {"this_calculation": ["r²SCAN relaxation in a fixed cell for the elastic constants, 9 runs (20 atoms, 90 k-points): from 29 s to 54 s (both of those: 8 steps) on 16 vCPUs, summing to 6.3 min.", "PBE0 relaxation in a fixed cell for the elastic constants, 8 runs (20 atoms, 12 k-points, 6 steps): 49 s to 2.2 min each on 16 vCPUs, summing to 13 min.", "r²SCAN single point for the elastic constants, 12 runs (20 atoms): from 3 s (12 k-points) to 10 s (90 k-points) on 4 vCPUs (AMD EPYC), summing to 61 s.", "r²SCAN single point for the elastic constants, 4 runs (20 atoms, 90 k-points): 3 to 7 s each on 16 vCPUs, summing to 21 s.", "Together these used 5.3 vCPU-hours."]}}